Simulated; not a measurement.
{"formula": "Ca2MgN2", "space_group": "P2_1/c", "property": "relaxed structure and formation energy", "method": {"name": "r²SCAN", "program": "dft", "known_error": "On compounds other than oxides and halides in our tests, it missed measured formation enthalpies by 0.06 eV per atom and volumes by 1.6% on average. Its competing phases and elements may have used any of our builds. Put on one zero, their energies agreed within 0.13 meV per atom in nine of ten, but about one magnetic run in fifty ended in another state."}, "notes": ["A learned potential took the relaxation's first steps, and DFT finished it. No distortion of lower symmetry was looked for, except any that an order of spins or orbitals brings, so the crystal may be unstable against one.", "The hull is built from a list of measured and predicted phases of these elements, in the same method. Most of those were relaxed by a learned potential and then loosely by DFT, which in a few left the potential's cell as it was.", "A label such as Ca1 counts that element's sites, in the structure's order.", "The formation energy is relative to fcc Ca, hcp Mg and N₂ molecules.", "The relaxed crystal is itself among the listed phases, one from the Materials Project.", "The gap in r²SCAN is typically 20 to 30% too narrow, by our tests."], "values": {"formation_energy_eV_per_atom": -0.905, "energy_above_hull_meV_per_atom": 61, "cohesive_energy_eV_per_atom": 4.0, "band_gap_eV": 1.93, "gap_is_direct": true, "least_direct_gap_eV": 1.93, "density_g_per_cm3": 2.81, "volume_Å3_per_atom": 15.68, "magnetic_order": "none", "dimensions_of_bonding": 3, "is_polar": false, "nearest_neighbours_Å": {"Mg–N": 2.12, "Ca–N": 2.38}, "neighbours": {"Ca1": "4 N at 2.41 to 2.51 Å [CaN₄, with angles of 91 to 155°]", "Ca2": "4 N at 2.38 to 2.49 Å [CaN₄, with angles of 93 to 141°]", "Mg": "4 N at 2.12 to 2.24 Å [MgN₄ tetrahedron, angles 103 to 124°]", "N1": "2 Mg at 2.13 and 2.22 Å and 4 Ca at 2.38 to 2.51 Å", "N2": "2 Mg at 2.12 and 2.24 Å and 4 Ca at 2.41 to 2.49 Å"}, "shortest_distances_of_other_pairs_Å": {"Mg–Mg": 2.71, "Ca–Mg": 2.87, "Ca–Ca": 3.01}, "lowest_mixture_of_other_formulas": [{"formula": "Ca3N2", "space_group": "Ia-3", "share_of_atoms": 0.5, "formation_energy_eV_per_atom": -0.953, "structure_is_from": "the Materials Project"}, {"formula": "CaMg2N2", "space_group": "P-3m1", "share_of_atoms": 0.5, "formation_energy_eV_per_atom": -0.98, "structure_is_from": "the Materials Project"}], "energy_above_that_mixture_meV_per_atom": 61}, "structure": {"cell": {"a": 6.273, "b": 8.143, "c": 6.187, "beta": 97.3}, "sites": [["Ca", "4e", 0.0682, 0.1326, 0.1973], ["Ca", "4e", 0.3343, 0.6326, 0.9464], ["Mg", "4e", 0.3732, 0.1132, 0.8865], ["N", "4e", 0.2715, 0.5938, 0.558], ["N", "4e", 0.2793, 0.1577, 0.5504]], "relaxed_in": "r²SCAN", "before_relaxation": {"source": "a calculated one from the Materials Project", "space_group": "P2_1/c", "cell": {"a": 6.368, "b": 8.24, "c": 6.235, "beta": 98.28}, "sites": [["Ca", "4e", 0.0757, 0.134, 0.1907], ["Ca", "4e", 0.3348, 0.6344, 0.9459], ["Mg", "4e", 0.3746, 0.1111, 0.8815], ["N", "4e", 0.2717, 0.5928, 0.5556], ["N", "4e", 0.2838, 0.1587, 0.5446]]}}, "notes_on_the_results": {"notes": ["Through its 4 N, each Ca shares edges with 2 Ca and 2 Mg, and corners with 8 Ca (Ca–N–Ca 82 to 156°) and 4 Mg. Through its 4 N, Mg shares edges with 4 Ca and 1 Mg, and corners with 8 Ca and 2 Mg (Mg–N–Mg 122°).", "Learned potentials relaxed some other structures of this formula and put them higher, and DFT didn't calculate them. The nearest are in space groups I4/mmm and P-3m1, and are estimated to lie about 100 and 265 meV per atom higher.", "No moments survive from a start with parallel spins.", "The band gap is direct, at Γ."]}, "run_times": {"relaxation_and_ground_state": ["The learned potential PET-MAD, first guess at the structure, which DFT may not use (20 atoms): 12 s on 4 vCPUs (AMD EPYC).", "r²SCAN single point (20 atoms, 36 k-points, spin-polarised): 19 s on 4 vCPUs (AMD EPYC).", "r²SCAN single point (20 atoms, 126 k-points): 14 s on 16 vCPUs (AMD EPYC).", "r²SCAN relaxation (20 atoms, 36 k-points, 5 steps): 9 s on 16 vCPUs (AMD EPYC).", "r²SCAN single point with band energies (20 atoms, 36 k-points, bands at 91 k-points): 22 s on 16 vCPUs (Intel Xeon).", "r²SCAN single point with band energies (20 atoms, 36 k-points, bands at 5 k-points): 13 s on 4 vCPUs (AMD EPYC).", "Together these used 15 vCPU-minutes."]}}